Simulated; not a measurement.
{"film": "fluorosilicate glass (SiOF) with 7% F", "gas": "N₂", "method": "Plane-wave PAW DFT in VASP 6.6.1, at Γ, in fixed periodic cells with one neutral molecule or atom of the gas. The learned potential PET-MAD-S 1.6, with D3, proposed the sites and paths, and chose the optimiser's steps. Any structure here was then relaxed on r²SCAN+rVV10's own forces, with a cutoff of 400 eV and VASP's standard PAW datasets for most non-metals. Those settings also gave the vibrations, and leave multiple bonds such as N₂'s about 1% too long. Energies are single points at those structures, with more accurate datasets and a cutoff of 600 eV, in r²SCAN+rVV10, rev-vdW-DF2, PBE0-D3(BJ) and r²SCAN. The last lacks long-range dispersion, and any of them may prefer another site or path than the first's. Spin is assumed to be absent. Energies have no zero-point or thermal term, unless they say so.", "cells": "The film is modelled by 5 periodic cells, with no surface, which were chosen from 12 for a low energy and a wide gap. Each was built from chosen groups, with no dangling bond, by Wooten, Winer and Weaire's bond switching on our own rough springs, at a chosen 2.1 g/cm³, so its chemistry is assumed, and a deposited film has more defects. The learned potential PET-MAD-S 1.6 then relaxed each, with or without a brief anneal, and kept whichever of 50 or more local disturbances lowered it, and r²SCAN+rVV10 relaxed it to zero stress. This case tried 5 of them, with their atoms relaxed again in VASP.", "check_against_measurements": "This case has no verdict of its own. r²SCAN+rVV10's medians, with zero-point energy, were compared with measurements by marks that were set beforehand. For He, Ne, H₂, O₂, Ar and N₂ in plain, melt-quenched amorphous SiO₂ they're 0.07 eV from silica glass's heats of solution on average, and five bind too strongly. That passes the mark of 0.1 eV, but is 64% of their mean size, so it shows little more than that they're small. SiO₂ of ordinary density that was built by bond switching does the same.", "known_errors": "These are in r²SCAN+rVV10, with percentages of the values' mean size. A case's cells scatter by 0.12 eV (33%) on average, as a standard deviation, so a median of five is itself rough. In cells of 22 films, nearly all of light elements, eight k-points, relaxing at the final settings, or single points in a second code (our DFT code) each moved the value by at most 0.006 eV (under 2%) on average, as did eight copies of the cell with one molecule, in the learned potential. A harder search from another seed found a site more than 0.05 eV lower in 1 of 30 cells, by 0.38 eV (57% of that one).", "film_alone": {"atoms_in_a_cell": {"Si": 36, "F": 8, "O": 68}, "density_g_per_cm3": 2.19, "median_gap_at_Γ_eV": {"r²SCAN+rVV10": 6.45, "rev-vdW-DF2": 5.65, "PBE0-D3(BJ)": 8.45, "r²SCAN": 6.57}}, "definitions": "A cell's energy of solution is that of moving one molecule or atom from the vacuum to the lowest site found in that cell, and is negative where it binds. The gas has to stay whole, with no new covalent bond, though it may bind to a metal's ion, and H₂O, NH₃, HF and H₂ to any cation. The potential relaxed it from dozens of starts in each cell, and r²SCAN+rVV10 from the lowest few of those. A real film also has rare sites that cells so small lack, which could hold the first of a gas more tightly. The gas's vibrations are harmonic, with the film held. One whose force constant is negative or under 0.05 eV/Å² is listed as soft, and is raised to that wherever it's used. The film's strain energy is that of its atoms as they stand, with the gas taken away, minus the relaxed film's. Two of the film's atoms count as bonded up to 0.33 Å beyond their covalent radii's sum, but not a metal to a metal, Si or Ge, nor two cations that only share an edge. A bond is listed as broken or made only if their distance also changes by more than 0.5 Å.", "cells_with_a_value": 5, "free_gas_in_r²SCAN+rVV10": {"bonds_Å": [1.111], "wavenumbers_per_cm": [2500]}, "median_energy_of_solution_eV": {"r²SCAN+rVV10": -0.28, "rev-vdW-DF2": -0.25, "PBE0-D3(BJ)": -0.26, "r²SCAN": -0.08}, "methods_with_dispersion_agree": {"on_the_sign": true, "spread_eV": 0.03, "as_a_percent_of_r²SCAN+rVV10's": 11}, "r²SCAN+rVV10's_median_with_the_gas's_zero-point_energy_eV": -0.25, "by_cell": {"cell 1": {"energy_above_the_free_gas_eV": {"r²SCAN+rVV10": -0.3, "rev-vdW-DF2": -0.28, "PBE0-D3(BJ)": -0.28, "r²SCAN": -0.08}, "r²SCAN+rVV10": {"zero-point_energy_above_the_free_gas's_eV": 0.02, "gas's_wavenumbers_per_cm": [40, 60, 80, 100, 120, 2490], "gas's_bonds_Å": [1.113], "nearest_contacts_Å": "N···F 3.07, N···O 3.10, N···O 3.16, N···O 3.23, N···O 3.26, N···O 3.28", "gas's_Bader_charge": -0.01, "from_its_centre_to_the_untouched_film's_nearest_atom_Å": 3.11, "film's_largest_move_Å": "O 0.04", "film's_strain_energy_eV": 0.0, "film's_bonds_changed": "none", "gas's_atoms_from_its_centre_Å": "N -0.09 0.34 0.43; N 0.09 -0.34 -0.43", "film's_atoms_within_4_Å_of_that_centre": "F -0.90 2.57 -1.52; O 2.40 1.22 -1.91; O -1.83 -2.12 1.88; O -3.20 0.04 1.22; O 2.35 -2.03 1.49; O -1.44 -2.96 -1.09; O 3.29 -0.92 -0.67; O 3.13 1.36 0.68; O 1.65 -0.15 3.16; Si 3.43 0.68 -0.77; F -0.47 0.29 -3.66; O 1.57 2.37 2.58; Si 1.85 -1.73 2.97; O -0.07 -3.81 1.02; Si -3.02 -1.13 2.33"}}, "cell 2": {"energy_above_the_free_gas_eV": {"r²SCAN+rVV10": -0.26, "rev-vdW-DF2": -0.24, "PBE0-D3(BJ)": -0.24, "r²SCAN": -0.04}, "r²SCAN+rVV10": {"zero-point_energy_above_the_free_gas's_eV": 0.02, "gas's_wavenumbers_per_cm": ["soft", 30, 70, 100, 110, 2490], "gas's_bonds_Å": [1.113], "nearest_contacts_Å": "N···F 3.05, N···O 3.08, N···O 3.15, N···O 3.22, N···O 3.26, N···O 3.26", "gas's_Bader_charge": 0.0, "from_its_centre_to_the_untouched_film's_nearest_atom_Å": 3.04, "film's_largest_move_Å": "O 0.06", "film's_strain_energy_eV": 0.0, "film's_bonds_changed": "none", "gas's_atoms_from_its_centre_Å": "N -0.35 -0.01 0.43; N 0.35 0.01 -0.43", "film's_atoms_within_4_Å_of_that_centre": "F 1.36 -2.24 1.63; O -1.08 -2.38 -1.78; O -0.38 3.12 0.80; O -2.35 -0.19 -2.40; O 3.10 1.49 0.48; O 1.53 2.98 -1.04; O -2.20 1.87 2.28; Si -1.64 -1.50 -2.99; O -2.04 -3.08 0.59; O 3.21 -1.95 -0.14; Si 2.90 -1.97 1.45; Si -1.94 3.04 1.23; Si 0.21 3.77 -0.57; Si -1.24 -3.57 -0.73; F -0.58 -1.68 3.45; O 2.00 1.68 2.89; O 3.22 -0.55 2.13; O -2.81 2.75 -0.10; Si 3.24 1.06 2.04"}}, "cell 3": {"energy_above_the_free_gas_eV": {"r²SCAN+rVV10": -0.29, "rev-vdW-DF2": -0.26, "PBE0-D3(BJ)": -0.27, "r²SCAN": -0.08}, "r²SCAN+rVV10": {"zero-point_energy_above_the_free_gas's_eV": 0.03, "gas's_wavenumbers_per_cm": [50, 70, 80, 90, 130, 2500], "gas's_bonds_Å": [1.112], "nearest_contacts_Å": "N···O 3.00, N···O 3.07, N···F 3.14, N···O 3.20, N···F 3.23, N···O 3.23", "gas's_Bader_charge": 0.0, "from_its_centre_to_the_untouched_film's_nearest_atom_Å": 3.18, "film's_largest_move_Å": "O 0.06", "film's_strain_energy_eV": 0.01, "film's_bonds_changed": "none", "gas's_atoms_from_its_centre_Å": "N -0.48 0.09 -0.27; N 0.48 -0.09 0.27", "film's_atoms_within_4_Å_of_that_centre": "O 1.81 -2.04 -1.69; O 1.71 2.54 1.05; O -2.45 -1.51 1.67; F -0.26 -2.84 1.79; O -0.12 -1.19 -3.22; F -1.70 2.50 -1.88; O 3.39 1.44 -0.73; O -0.69 3.57 0.96; O 2.51 -2.78 0.79; Si 3.02 -2.43 -0.70; O -3.62 0.89 -1.27; Si 3.24 2.13 0.72; Si 1.30 -1.94 -3.22"}}, "cell 4": {"energy_above_the_free_gas_eV": {"r²SCAN+rVV10": -0.28, "rev-vdW-DF2": -0.25, "PBE0-D3(BJ)": -0.26, "r²SCAN": -0.08}, "r²SCAN+rVV10": {"zero-point_energy_above_the_free_gas's_eV": 0.02, "gas's_wavenumbers_per_cm": [40, 60, 80, 90, 110, 2500], "gas's_bonds_Å": [1.111], "nearest_contacts_Å": "N···F 3.04, N···O 3.07, N···O 3.15, N···F 3.18, N···O 3.22, N···O 3.30", "gas's_Bader_charge": 0.0, "from_its_centre_to_the_untouched_film's_nearest_atom_Å": 3.06, "film's_largest_move_Å": "O 0.05", "film's_strain_energy_eV": 0.0, "film's_bonds_changed": "none", "gas's_atoms_from_its_centre_Å": "N 0.12 0.41 0.36; N -0.12 -0.41 -0.36", "film's_atoms_within_4_Å_of_that_centre": "O -2.91 0.87 0.58; F 0.93 -3.17 0.37; O -2.52 -1.33 1.95; F 0.50 -0.52 -3.47; O 1.34 -2.57 -2.12; O 2.01 1.58 2.68; F 3.14 1.88 -0.74; O -0.31 -1.45 3.45; O -2.67 1.99 -1.78; Si -3.06 2.25 -0.24; Si 0.62 -3.61 -1.12; O 0.14 3.32 1.91; Si -3.41 0.02 1.85; O -0.59 1.42 3.57; O -0.98 -3.59 -1.28; O -2.07 3.36 0.37; Si 0.67 2.37 3.12"}}, "cell 5": {"energy_above_the_free_gas_eV": {"r²SCAN+rVV10": -0.27, "rev-vdW-DF2": -0.21, "PBE0-D3(BJ)": -0.24, "r²SCAN": -0.06}, "r²SCAN+rVV10": {"zero-point_energy_above_the_free_gas's_eV": 0.02, "gas's_wavenumbers_per_cm": ["soft", 70, 80, 100, 110, 2500], "gas's_bonds_Å": [1.112], "nearest_contacts_Å": "N···F 3.07, N···O 3.14, N···O 3.14, N···O 3.14, N···O 3.24, N···O 3.37", "gas's_Bader_charge": 0.0, "from_its_centre_to_the_untouched_film's_nearest_atom_Å": 2.98, "film's_largest_move_Å": "O 0.22", "film's_strain_energy_eV": 0.0, "film's_bonds_changed": "none", "gas's_atoms_from_its_centre_Å": "N 0.33 -0.44 0.10; N -0.33 0.44 -0.10", "film's_atoms_within_4_Å_of_that_centre": "O -1.89 -1.90 -1.56; F 2.12 2.11 -0.88; O 1.59 2.16 1.68; O -1.27 -1.33 2.65; O -3.13 0.07 1.49; Si 2.74 2.29 0.56; F 0.90 -0.15 3.52; O 2.12 -1.51 -2.57; Si -1.19 -3.30 -1.16; O 0.32 -3.28 -1.70; O -1.31 -3.51 0.44; O -3.69 -0.03 -1.10; Si 0.05 -1.48 3.58; O -0.75 2.56 2.81; Si -2.64 -0.50 2.91; Si 0.56 3.27 2.22"}}}, "run_times": ["r²SCAN+rVV10 relaxation and vibrations of the free gas, in VASP (2 atoms): 443 s on 16 vCPUs (Intel Xeon).", "single points in r²SCAN+rVV10, then rev-vdW-DF2, then r²SCAN, then PBE0-D3(BJ), in VASP, 16 runs (2 to 114 atoms): 156 to 2,272 s each on 16 vCPUs (AMD EPYC, Intel Xeon).", "r²SCAN+rVV10 relaxation of the film alone, in VASP, 10 runs (112 atoms): 262 to 528 s each on 16 vCPUs (AMD EPYC).", "the search for sites and paths with the learned potential PET-MAD-S 1.6, 5 runs (114 atoms): 2,065 to 7,574 s each on 16 vCPUs (AMD EPYC, Intel Xeon).", "r²SCAN+rVV10 relaxation of the gas at a site, in VASP, 20 runs (114 atoms): 203 to 1,384 s each on 16 vCPUs (AMD EPYC, Intel Xeon).", "r²SCAN+rVV10 search for the saddle at a top, in VASP, 13 runs (114 atoms): 469 to 1,525 s each on 16 vCPUs (AMD EPYC, Intel Xeon).", "r²SCAN+rVV10 relaxations from both sides of the highest top, in VASP, 5 runs (114 atoms): 1,339 to 2,731 s each on 16 vCPUs (AMD EPYC).", "single points in r²SCAN+rVV10, in VASP, 10 runs (112 atoms): 213 to 435 s each on 16 vCPUs (AMD EPYC, Intel Xeon).", "r²SCAN+rVV10 vibrations of the gas in the held film, in VASP, 10 runs (114 atoms): 607 to 1,122 s each on 16 vCPUs (AMD EPYC, Intel Xeon)."]}